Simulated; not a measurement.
{"material": "TaN on InAlAs₂(001)", "family": "semiconductors under one contact", "design": {"semiconductor": "InAlAs2", "face": "(001)", "contact": "TaN"}, "name": "TaN on InAlAs₂(001)", "semiconductor": "InAlAs2", "semiconductor_face": "(001)", "contact": "TaN", "contact_structure": "rock salt", "contact_space_group": "Fm-3m", "spin": "none, so any magnetic order is left out", "terminating_element": null, "segregated_element": null, "method": "Periodic cells of alternating semiconductor and contact, each with two interfaces and its own orientation of the contact, which takes the strain. The learned potential PET-MAD chose each cell's endings and arrangement. Our DFT code then relaxed all but the semiconductor's middle in r²SCAN (PAW, 480 eV). A barrier joins r²SCAN's Fermi level to the bulk's HSE06 band edges through the electrostatic potential in that middle, with spin–orbit coupling in the valence edge. It and the interface energy are means of the cell's two interfaces. The interface energy is against the bulk semiconductor and a bulk supercell of the strained contact that is free to distort, at the chemical potentials given, which are in the middle of any range that is left free, and against the pure element for any added atoms. That supercell has the area in which the cell was searched, and is at least 8 Å thick. The interface energy with no reservoir has each cell at the potentials that favour it least, of those that the two crystals allow with the difference between the two mixed elements held as given. A relaxation has settled once its forces are under 0.12 eV/Å and the next step promises under 0.03 eV, or once they are under 0.35 eV/Å and two steps have gained under 0.03 eV.", "check_against_measurements": {"summary": "The calculated electron barriers were compared with 84 published values, for cleanly laid metals and a few silicides on 16 semiconductors, and their difference between two semiconductors under one contact was 0.42 eV off (root mean square), or 0.38 eV without two partly finished cases. Diamond, SiC, GaN and ZnO were then set aside, as their barriers had been 0.6 to 1.2 eV off in separate checks of changing the contact, and on the other eleven it was 0.30 eV off, against 0.58 eV for predicting none, with barriers that were 0.16 eV too low on average, and nearly 0.4 eV on ZnS, ZnTe and CdTe. The difference between two contacts on one III–V crystal was worse than predicting none, and so was that between two nitrides or other such compounds on Si or Ge. On Ge, counting a later comparison, six of the seven contacts that were calculated under 0.35 eV measure 0.49 to 0.60. The ordered alloys, InAs, GaSb, AlSb, AlP, BP, BAs, BeTe, CdSe, the polar faces of CdS, compound contacts on any of these but Si and Ge, hole barriers, interface energies and the effect of changing the face are unchecked.", "properties": {"electron barrier": {"bar": "missed, with an error in a change of 0.42 eV, against a bar of 0.40 and 1.50 for predicting no change, once two partly finished cases are counted", "least_change_taken_as_resolved": "0.45 eV"}}, "failed": {"a barrier's change between two contacts on one III–V crystal": "an error in a change of 0.22 eV, against a bar of 0.40 and 0.17 for predicting no change", "a barrier's change between two nitrides or other such compounds on Si or Ge": "an error in a change of 0.36 eV, against a bar of 0.40 and 0.26 for predicting no change"}}, "notes": ["with one cell, the barrier is that of the arrangement found, and another search could give a different one", "arsenic's chemical potential is against its layers as r²SCAN relaxed them, which lie much further apart than in grey arsenic", "every interface is clean and at 0 K; the search lets the outer 3 to 4 Å of each crystal mix, which for a reactive metal can take up most or all of the contact, as that may be only 11 Å thick", "the search is short and can miss the lowest arrangement, and the barriers have no image lowering or band bending", "the k-mesh is shifted to leave out the zone's centre, so states at a band's very edge aren't sampled; a negative barrier means that the Fermi level lies in the band, and its size is rough", "VASP supplied the band edges' small steps from the k-mesh to the true extrema, and the spin–orbit shift", "the two mixed elements' chemical potentials differ as the energies of formation of InAs and AlAs do, or as nearly as the contact allows", "InAlAs₂ is an ordered crystal, which stands for the alloy with equal parts"], "caution": "Some of these results are doubtful; see the notes after them.", "electron_barrier_eV": 0.86, "hole_barrier_eV": 0.5, "hse06_band_gap_eV": 1.36, "interface_energy_J_per_m2": 0.36, "interface_energy_with_no_reservoir_J_per_m2": 1.5, "values_are": "means over the cells", "cells_without_a_result": 0, "barrier_standard_error_eV": 0.14, "barrier_standard_error_is": "from the 0.14 eV by which such a contact's cells usually scatter", "chemical_potentials_against_the_elements_eV": {"In": -0.37, "Al": -0.85, "As": -0.37, "Ta": -0.96, "N": -0.96}, "cells": [{"contact_face": "(111)", "contact_strains_percent": [5.1, -1.8], "area_angstrom2": 103.6, "formula": "Al30As48In24N72Ta59", "electron_barrier_eV": 0.86, "hole_barrier_eV": 0.5, "interface_energy_J_per_m2": 0.36, "k_mesh": [4, 2, 1], "largest_force_eV_per_angstrom": 0.163, "relaxation_settled": true, "thickest_mixed_layer_angstrom": 0.0, "contact_atoms": 131, "contact_atoms_over_3.6_angstrom_from_the_semiconductors": 81, "structure_from_the_learned_potential": {"lattice_angstrom": [[4.156, 8.311, 0.0], [-8.311, 8.311, 0.0], [3.914, 1.837, 38.839]], "species": ["N", "N", "N", "N", "N", "N", "N", "N", "N", "N", "N", "N", "Ta", "Ta", "Ta", "Ta", "Ta", "Ta", "Ta", "Ta", "Ta", "Ta", "Ta", "N", "N", "N", "N", "N", "N", "N", "N", "N", "N", "N", "N", "Al", "Al", "Al", "Al", "Al", "Al", "As", "As", "As", "As", "As", "As", "In", "In", "In", "In", "In", "In", "As", "As", "As", "As", "As", "As", "Al", "Al", "Al", "Al", "Al", "Al", "As", "As", "As", "As", "As", "As", "In", "In", "In", "In", "In", "In", "As", "As", "As", "As", "As", "As", "Al", "Al", "Al", "Al", "Al", "Al", "As", "As", "As", "As", "As", "As", "In", "In", "In", "In", "In", "In", "As", "As", "As", "As", "As", "As", "Al", "Al", "Al", "Al", "Al", "Al", "As", "As", "As", "As", "As", "As", "In", "In", "In", "In", "In", "In", "As", "As", "As", "As", "As", "As", "Al", "Al", "Al", "Al", "Al", "Al", "N", "N", "N", "N", "N", "N", "N", "N", "N", "N", "N", "N", "Ta", "Ta", "Ta", "Ta", "Ta", "Ta", "Ta", "Ta", "Ta", "Ta", "Ta", "Ta", "N", "N", "N", "N", "N", "N", "N", "N", "N", "N", "N", "N", "Ta", "Ta", "Ta", "Ta", "Ta", "Ta", "Ta", "Ta", "Ta", "Ta", "Ta", "Ta", "N", "N", "N", "N", "N", "N", "N", "N", "N", "N", "N", "N", "Ta", "Ta", "Ta", "Ta", "Ta", "Ta", "Ta", "Ta", "Ta", "Ta", "Ta", "Ta", "N", "N", "N", "N", "N", "N", "N", "N", "N", "N", "N", "N", "Ta", "Ta", "Ta", "Ta", "Ta", "Ta", "Ta", "Ta", "Ta", "Ta", "Ta", "Ta"], "cartesian_positions_angstrom": [[-2.676, 11.639, -17.096], [0.279, 11.816, -17.008], [-2.497, 6.315, -17.011], [-0.604, 3.31, -17.068], [-4.538, 14.687, -17.009], [-5.774, 11.826, -16.933], [-4.094, 9.0, -17.087], [-5.431, 6.178, -17.043], [2.186, 8.948, -17.05], [-7.325, 9.044, -16.911], [-1.106, 8.982, -16.934], [0.804, 6.262, -16.998], [0.927, 4.349, -15.86], [-2.226, 4.355, -15.851], [-0.584, 1.678, -15.591], [-5.724, 9.968, -15.817], [-2.566, 9.982, -15.64], [-3.996, 6.895, -15.584], [-1.579, 12.778, -15.692], [-7.07, 7.088, -15.735], [0.493, 9.94, -15.835], [-0.929, 7.01, -15.691], [2.283, 6.957, -15.536], [-2.147, 2.514, -14.784], [-5.472, 8.074, -14.757], [-2.605, 8.107, -14.763], [2.435, 5.288, -14.681], [-3.008, 13.577, -14.702], [3.787, 8.108, -14.612], [0.596, 8.083, -14.678], [-1.032, 10.924, -14.637], [-3.944, 5.161, -14.637], [-0.626, 5.225, -14.632], [0.815, 2.674, -14.564], [-4.166, 10.599, -14.418], [-4.384, 12.497, -13.843], [-4.192, 8.879, -13.465], [-0.032, 4.004, -13.252], [-0.183, 12.154, -13.291], [4.159, 8.297, -12.83], [0.148, 8.294, -12.917], [-2.241, 12.453, -11.934], [2.082, 4.184, -11.919], [-2.168, 3.972, -11.905], [-2.091, 8.402, -11.859], [-6.126, 8.418, -11.772], [2.125, 8.323, -11.521], [-2.106, 6.173, -10.375], [-2.034, 14.481, -10.31], [-2.053, 10.489, -10.224], [-6.249, 10.512, -10.198], [2.094, 6.071, -10.126], [-2.082, 2.18, -10.023], [-4.131, 6.235, -8.672], [-0.063, 6.212, -8.654], [-4.147, 10.407, -8.624], [-4.088, 14.534, -8.621], [0.041, 2.103, -8.532], [-0.047, 10.405, -8.534], [-0.0, 12.508, -7.244], [-4.154, 8.313, -7.297], [-4.131, 12.469, -7.253], [0.012, -0.02, -7.247], [-0.001, 4.189, -7.221], [-0.021, 8.283, -7.259], [-2.07, 12.474, -5.892], [-6.218, 8.306, -5.91], [-6.218, 12.478, -5.903], [2.071, 8.302, -5.917], [-2.082, 4.161, -5.892], [-2.093, 8.304, -5.909], [-2.078, 10.389, -4.298], [-6.233, 6.233, -4.298], [-6.233, 10.389, -4.298], [2.078, 6.233, -4.298], [2.078, 10.389, -4.298], [-2.078, 6.233, -4.298], [0.0, 10.389, -2.695], [-4.156, 6.233, -2.695], [-4.156, 10.389, -2.695], [-4.156, 14.545, -2.695], [0.0, 2.078, -2.695], [0.0, 6.233, -2.695], [0.0, 12.467, -1.348], [-4.156, 8.311, -1.348], [-4.156, 12.467, -1.348], [0.0, 0.0, -1.348], [0.0, 4.156, -1.348], [0.0, 8.311, -1.348], [-2.078, 12.467, 0.0], [-6.233, 8.311, 0.0], [-6.233, 12.467, 0.0], [2.078, 8.311, 0.0], [-2.078, 4.156, 0.0], [-2.078, 8.311, 0.0], [-2.078, 10.389, 1.603], [-6.233, 6.233, 1.603], [-6.233, 10.389, 1.603], [2.078, 6.233, 1.603], [2.078, 10.389, 1.603], [-2.078, 6.233, 1.603], [0.0, 10.389, 3.206], [-4.156, 6.233, 3.206], [-4.156, 10.389, 3.206], [-4.156, 14.545, 3.206], [0.0, 2.078, 3.206], [0.0, 6.233, 3.206], [0.0, 12.467, 4.554], [-4.156, 8.311, 4.554], [-4.156, 12.467, 4.554], [0.0, 0.0, 4.554], [0.0, 4.156, 4.554], [0.0, 8.311, 4.554], [-2.093, 12.438, 5.915], [-6.236, 8.253, 5.934], [-6.22, 12.461, 5.902], [2.091, 8.38, 5.87], [-2.074, 4.155, 5.91], [-2.093, 8.234, 5.894], [-2.284, 10.308, 7.453], [2.144, 6.303, 7.413], [-1.828, 2.099, 7.531], [-6.191, 10.361, 7.506], [-6.223, 6.154, 7.592], [-2.239, 6.189, 7.565], [-0.001, 10.381, 8.821], [0.02, 6.315, 8.972], [-4.202, 14.781, 9.154], [-4.204, 10.452, 9.172], [0.162, 2.399, 9.198], [-4.214, 6.014, 9.335], [0.017, 8.424, 10.156], [-7.921, 8.617, 10.527], [-4.461, 8.344, 10.425], [-4.808, 13.294, 11.019], [-0.112, 11.922, 10.66], [0.298, 4.802, 10.862], [-6.158, 8.556, 11.696], [-1.541, 11.575, 11.921], [3.24, 8.72, 11.927], [0.044, 8.601, 11.966], [-4.812, 11.642, 12.071], [-2.872, 3.205, 11.977], [-3.199, 8.558, 11.91], [1.829, 5.707, 11.847], [-1.157, 5.766, 11.93], [0.34, 3.317, 12.088], [-3.474, 14.163, 12.133], [-4.463, 5.974, 12.253], [-6.078, 6.852, 12.908], [-2.684, 6.747, 12.748], [-1.668, 9.642, 13.085], [1.655, 9.542, 12.917], [3.192, 6.883, 13.203], [-1.348, 3.961, 13.063], [1.886, 4.071, 13.315], [-4.578, 9.754, 12.953], [0.412, 1.511, 13.2], [0.386, 6.794, 13.064], [-3.069, 12.268, 13.055], [-0.2, 12.428, 13.356], [-3.471, 16.125, 14.274], [-1.418, 7.68, 14.196], [-0.033, 10.44, 14.322], [-4.749, 7.91, 14.413], [-4.818, 13.307, 14.433], [-2.748, 5.154, 14.31], [1.547, 7.993, 14.418], [-1.242, 2.324, 14.433], [0.158, 5.078, 14.467], [-3.291, 10.65, 14.431], [-1.907, 13.475, 14.468], [-6.183, 10.428, 14.332], [-1.446, 6.059, 15.702], [0.476, 3.18, 15.56], [-6.31, 8.773, 15.692], [-4.375, 5.99, 15.56], [-2.873, 3.318, 15.636], [3.208, 8.783, 15.492], [-3.541, 14.409, 15.692], [-1.65, 11.52, 15.514], [-0.155, 8.769, 15.638], [1.828, 6.064, 15.486], [-4.961, 11.561, 15.689], [-3.02, 8.757, 15.446], [0.24, 6.893, 16.811], [1.751, 4.36, 16.921], [-4.602, 9.648, 16.754], [-3.139, 7.146, 16.923], [-1.172, 4.074, 16.813], [0.3, 1.491, 16.969], [-5.995, 6.858, 16.82], [-0.377, 12.59, 16.959], [1.54, 9.671, 16.74], [3.099, 7.136, 16.943], [-3.278, 12.417, 16.802], [-1.736, 9.834, 16.943], [-2.826, 5.21, 17.96], [-1.323, 2.38, 18.228], [-7.642, 7.906, 18.042], [-2.002, 13.5, 18.22], [-0.033, 10.676, 18.04], [1.456, 8.015, 18.2], [-4.877, 13.529, 18.006], [-3.376, 10.705, 18.223], [-1.443, 7.898, 18.009], [0.086, 5.21, 18.192], [-6.284, 10.676, 17.987], [-4.788, 8.029, 18.188], [-1.56, 6.209, 19.449], [0.388, 3.273, 19.219], [-6.408, 9.022, 19.471], [-4.476, 6.109, 19.253], [-2.955, 3.54, 19.369], [3.15, 8.777, 19.335], [-3.628, 14.549, 19.462], [-1.683, 11.583, 19.279], [-0.217, 8.997, 19.445], [1.784, 6.09, 19.268], [-5.029, 11.839, 19.356], [-3.095, 8.768, 19.313], [-0.452, 12.711, 20.682], [1.47, 9.919, 20.513], [3.07, 7.107, 20.746], [-3.331, 12.585, 20.561], [-1.832, 9.922, 20.687], [0.14, 7.052, 20.537], [1.644, 4.35, 20.641], [-4.727, 9.931, 20.524], [-3.192, 7.123, 20.728], [-1.266, 4.242, 20.541], [0.264, 1.645, 20.682], [-6.093, 7.056, 20.621]]}, "structure_relaxed_in_r2scan": {"lattice_angstrom": [[4.156, 8.311, 0.0], [-8.311, 8.311, 0.0], [3.834, 1.919, 38.833]], "species": ["N", "N", "N", "N", "N", "N", "N", "N", "N", "N", "N", "N", "Ta", "Ta", "Ta", "Ta", "Ta", "Ta", "Ta", "Ta", "Ta", "Ta", "Ta", "N", "N", "N", "N", "N", "N", "N", "N", "N", "N", "N", "N", "Al", "Al", "Al", "Al", "Al", "Al", "As", "As", "As", "As", "As", "As", "In", "In", "In", "In", "In", "In", "As", "As", "As", "As", "As", "As", "Al", "Al", "Al", "Al", "Al", "Al", "As", "As", "As", "As", "As", "As", "In", "In", "In", "In", "In", "In", "As", "As", "As", "As", "As", "As", "Al", "Al", "Al", "Al", "Al", "Al", "As", "As", "As", "As", "As", "As", "In", "In", "In", "In", "In", "In", "As", "As", "As", "As", "As", "As", "Al", "Al", "Al", "Al", "Al", "Al", "As", "As", "As", "As", "As", "As", "In", "In", "In", "In", "In", "In", "As", "As", "As", "As", "As", "As", "Al", "Al", "Al", "Al", "Al", "Al", "N", "N", "N", "N", "N", "N", "N", "N", "N", "N", "N", "N", "Ta", "Ta", "Ta", "Ta", "Ta", "Ta", "Ta", "Ta", "Ta", "Ta", "Ta", "Ta", "N", "N", "N", "N", "N", "N", "N", "N", "N", "N", "N", "N", "Ta", "Ta", "Ta", "Ta", "Ta", "Ta", "Ta", "Ta", "Ta", "Ta", "Ta", "Ta", "N", "N", "N", "N", "N", "N", "N", "N", "N", "N", "N", "N", "Ta", "Ta", "Ta", "Ta", "Ta", "Ta", "Ta", "Ta", "Ta", "Ta", "Ta", "Ta", "N", "N", "N", "N", "N", "N", "N", "N", "N", "N", "N", "N", "Ta", "Ta", "Ta", "Ta", "Ta", "Ta", "Ta", "Ta", "Ta", "Ta", "Ta", "Ta"], "cartesian_positions_angstrom": [[-2.75, 11.665, -17.068], [0.198, 11.84, -16.987], [-2.466, 6.395, -16.957], [-0.609, 3.293, -17.058], [-4.587, 14.696, -17.022], [-5.801, 11.851, -16.939], [-4.152, 9.021, -17.056], [-5.419, 6.172, -17.034], [2.174, 8.979, -17.03], [-7.356, 9.12, -16.94], [-1.11, 9.017, -16.906], [0.69, 6.389, -16.915], [0.944, 4.394, -15.918], [-2.308, 4.329, -15.876], [-0.624, 1.713, -15.581], [-5.76, 9.981, -15.796], [-2.568, 9.995, -15.652], [-4.022, 6.888, -15.585], [-1.656, 12.845, -15.689], [-7.112, 7.062, -15.786], [0.496, 9.99, -15.842], [-0.987, 6.888, -15.51], [2.25, 6.974, -15.545], [-2.161, 2.481, -14.698], [-5.488, 8.092, -14.789], [-2.662, 8.14, -14.728], [2.417, 5.309, -14.684], [-3.062, 13.594, -14.644], [3.746, 8.133, -14.637], [0.525, 8.079, -14.675], [-1.088, 10.952, -14.63], [-3.997, 5.165, -14.627], [-0.68, 5.194, -14.568], [0.832, 2.676, -14.579], [-4.218, 10.605, -14.435], [-4.439, 12.521, -13.828], [-4.205, 8.869, -13.473], [-0.031, 3.932, -13.25], [-0.22, 12.166, -13.292], [4.146, 8.275, -12.856], [0.129, 8.337, -12.898], [-2.263, 12.438, -11.913], [2.071, 4.16, -11.909], [-2.182, 3.969, -11.903], [-2.105, 8.41, -11.83], [-6.137, 8.394, -11.789], [2.122, 8.314, -11.534], [-2.103, 6.17, -10.353], [-2.038, 14.469, -10.293], [-2.052, 10.489, -10.19], [-6.245, 10.478, -10.19], [2.083, 6.068, -10.123], [-2.088, 2.174, -10.024], [-4.134, 6.23, -8.66], [-0.063, 6.206, -8.641], [-4.151, 10.4, -8.606], [-4.099, 14.536, -8.621], [0.035, 2.095, -8.538], [-0.039, 10.398, -8.522], [-0.001, 12.498, -7.24], [-4.156, 8.309, -7.287], [-4.138, 12.468, -7.252], [0.004, -0.02, -7.245], [-0.003, 4.176, -7.221], [-0.019, 8.282, -7.254], [-2.073, 12.472, -5.891], [-6.223, 8.305, -5.908], [-6.221, 12.476, -5.9], [2.069, 8.302, -5.911], [-2.084, 4.161, -5.889], [-2.092, 8.305, -5.906], [-2.078, 10.389, -4.298], [-6.233, 6.233, -4.298], [-6.233, 10.389, -4.298], [2.078, 6.233, -4.298], [2.078, 10.389, -4.298], [-2.078, 6.233, -4.298], [0.0, 10.389, -2.695], [-4.156, 6.233, -2.695], [-4.156, 10.389, -2.695], [-4.156, 14.545, -2.695], [0.0, 2.078, -2.695], [0.0, 6.233, -2.695], [0.0, 12.467, -1.348], [-4.156, 8.311, -1.348], [-4.156, 12.467, -1.348], [0.0, 0.0, -1.348], [0.0, 4.156, -1.348], [0.0, 8.311, -1.348], [-2.078, 12.467, 0.0], [-6.233, 8.311, 0.0], [-6.233, 12.467, 0.0], [2.078, 8.311, 0.0], [-2.078, 4.156, 0.0], [-2.078, 8.311, 0.0], [-2.078, 10.389, 1.603], [-6.233, 6.233, 1.603], [-6.233, 10.389, 1.603], [2.078, 6.233, 1.603], [2.078, 10.389, 1.603], [-2.078, 6.233, 1.603], [0.0, 10.389, 3.206], [-4.156, 6.233, 3.206], [-4.156, 10.389, 3.206], [-4.156, 14.545, 3.206], [0.0, 2.078, 3.206], [0.0, 6.233, 3.206], [0.0, 12.467, 4.554], [-4.156, 8.311, 4.554], [-4.156, 12.467, 4.554], [0.0, 0.0, 4.554], [0.0, 4.156, 4.554], [0.0, 8.311, 4.554], [-2.1, 12.442, 5.921], [-6.238, 8.277, 5.935], [-6.217, 12.467, 5.914], [2.089, 8.402, 5.865], [-2.07, 4.147, 5.906], [-2.089, 8.244, 5.888], [-2.264, 10.309, 7.463], [2.123, 6.324, 7.401], [-1.819, 2.107, 7.542], [-6.196, 10.38, 7.54], [-6.221, 6.174, 7.575], [-2.237, 6.192, 7.533], [0.014, 10.415, 8.827], [0.002, 6.331, 8.966], [-4.214, 14.866, 9.128], [-4.185, 10.377, 9.188], [0.147, 2.442, 9.24], [-4.204, 5.98, 9.3], [-0.04, 8.443, 10.116], [-7.894, 8.663, 10.546], [-4.422, 8.245, 10.385], [-4.828, 13.44, 11.003], [-0.089, 11.958, 10.658], [0.23, 4.822, 10.87], [-6.118, 8.535, 11.593], [-1.551, 11.651, 11.89], [3.261, 8.792, 11.971], [0.034, 8.647, 11.932], [-4.835, 11.779, 11.957], [-2.884, 3.242, 12.011], [-3.128, 8.569, 11.848], [1.79, 5.747, 11.867], [-1.188, 5.789, 11.899], [0.273, 3.376, 12.126], [-3.518, 14.259, 12.127], [-4.464, 6.027, 12.207], [-6.075, 6.898, 12.869], [-2.673, 6.792, 12.708], [-1.697, 9.754, 13.046], [1.615, 9.5, 12.916], [3.113, 6.95, 13.192], [-1.398, 4.025, 13.111], [1.828, 4.052, 13.346], [-4.526, 9.936, 12.682], [0.417, 1.557, 13.321], [0.382, 6.876, 13.074], [-3.06, 12.35, 13.021], [-0.206, 12.516, 13.362], [-3.505, 16.123, 14.255], [-1.462, 7.758, 14.179], [-0.09, 10.477, 14.313], [-4.744, 7.86, 14.403], [-4.903, 13.313, 14.41], [-2.799, 5.294, 14.294], [1.538, 8.092, 14.486], [-1.321, 2.387, 14.418], [0.13, 5.167, 14.449], [-3.375, 10.715, 14.347], [-1.963, 13.538, 14.444], [-5.977, 10.334, 14.063], [-1.515, 6.127, 15.727], [0.339, 3.324, 15.647], [-6.295, 8.825, 15.593], [-4.449, 6.018, 15.544], [-2.953, 3.408, 15.572], [3.263, 8.945, 15.541], [-3.661, 14.404, 15.716], [-1.735, 11.584, 15.455], [-0.214, 8.813, 15.684], [1.804, 6.179, 15.478], [-5.087, 11.513, 15.686], [-3.058, 8.87, 15.382], [0.17, 6.921, 16.813], [1.684, 4.454, 16.926], [-4.597, 9.639, 16.691], [-3.248, 7.213, 16.892], [-1.315, 4.199, 16.802], [0.072, 1.714, 17.107], [-6.113, 6.917, 16.789], [-0.45, 12.62, 16.948], [1.409, 9.813, 16.789], [3.029, 7.256, 16.953], [-3.403, 12.45, 16.774], [-1.784, 9.924, 16.895], [-2.9, 5.322, 17.962], [-1.476, 2.535, 18.269], [-7.693, 8.129, 17.959], [-2.139, 13.517, 18.236], [-0.101, 10.787, 18.134], [1.332, 8.082, 18.188], [-4.945, 13.659, 17.993], [-3.494, 10.757, 18.202], [-1.538, 7.996, 17.957], [-0.019, 5.246, 18.207], [-6.392, 10.797, 17.958], [-4.944, 8.088, 18.161], [-1.635, 6.349, 19.441], [0.324, 3.365, 19.226], [-6.511, 9.14, 19.488], [-4.642, 6.223, 19.323], [-3.111, 3.714, 19.442], [2.974, 8.923, 19.369], [-3.755, 14.747, 19.395], [-1.817, 11.615, 19.288], [-0.294, 9.068, 19.433], [1.665, 6.18, 19.301], [-5.133, 11.929, 19.348], [-3.205, 8.832, 19.283], [-0.612, 12.763, 20.687], [1.33, 10.095, 20.512], [2.97, 7.194, 20.802], [-3.435, 12.78, 20.483], [-1.972, 9.924, 20.731], [0.081, 7.19, 20.577], [1.531, 4.425, 20.662], [-4.803, 10.069, 20.481], [-3.315, 7.252, 20.759], [-1.388, 4.412, 20.516], [0.132, 1.802, 20.672], [-6.289, 7.216, 20.592]]}}], "notes_on_the_results": {"notes": ["at this strain the contact's ideal crystal is unstable, and distorts in the cell as it does in the bulk; the interface energy is rough, since a thin film needn't distort just as that bulk does, and each 0.03 eV an atom between them is worth about 0.3 J/m², or 30% of a typical 1 J/m²", "the search could add or remove atoms at the chemical potentials given, as if from a reservoir, and the interface energy includes what that gained; had the two crystals been their only source, with pure elements left over or the alloy's proportions shifted, the same cells would give 1.50 J/m², or less if those elements reacted in turn", "along (001) this ordered alloy is a stack of pure planes, and the search tried only three of each face's four endings, so which parent compound's layer meets the contact, and a surplus of up to a plane, may come from that limit or from only a slight preference"]}, "run_times": ["structure search with the learned potential PET-MAD, 6 runs (101 to 233 atoms): 331 to 1,133 s each on 16 vCPUs (AMD EPYC, Intel Xeon).", "r²SCAN relaxation in our DFT code (233 atoms): 1,207 s on 60 vCPUs (AMD EPYC).", "r²SCAN single point in our DFT code (233 atoms): 331 s on 60 vCPUs (AMD EPYC).", "relaxation of the strained bulk contact with the learned potential PET-MAD (2 atoms): 15 s on 4 vCPUs (AMD EPYC).", "relaxations of a shaken bulk supercell with the learned potential PET-MAD (96 atoms): 86 s on 16 vCPUs (AMD EPYC).", "r²SCAN relaxation of a bulk supercell of the contact in our DFT code (96 atoms): 313 s on 16 vCPUs (Intel Xeon).", "r²SCAN single point of a bulk supercell of the contact in our DFT code, 2 runs (96 atoms): 591 to 726 s each on 16 vCPUs (Intel Xeon).", "r²SCAN single points of the bulk references in our DFT code (2 atoms): 4 s on 16 vCPUs (AMD EPYC)."]}